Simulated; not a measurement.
{"formula": "Ir3Ge7", "space_group": "Im-3m", "property": "surface energy and work function", "of": {"face": "(1 0 0)", "termination": "half a plane of Ge, with IrGe4 at 0.73 Å beneath it as cut"}, "method": {"name": "r²SCAN on a slab", "program": "dft", "known_error": "In our r²SCAN tests, work functions were 0.2 eV too low on average and up to 0.7 (37 faces of 16 crystals), and five elements' mean surface energies within 21% of measurement; compounds' are untested."}, "notes": ["The surface stress is rough: in our test on one face of a metal, it went from 0.8 to 1.9 N/m with the mesh and the thickness.", "The cut leaves half of one plane on each side, and a face that ends in a whole plane can have very different values.", "The cut breaks 15.8 Ir–Ge (2.55 to 2.58 Å) and 5.3 Ge–Ge (2.49 Å) bonds per nm², for the two new faces together.", "The slab is bare and stoichiometric. A learned potential (PET-OMat) chose its cut and starting positions, from which r²SCAN relaxed it. A reconstruction may have been missed, and no other thickness was tried.", "The values leave out spin–orbit coupling."], "values": {"surface_energy_J_per_m2": 1.24, "work_function_eV": 4.71, "tensile_surface_stress_averaged_over_directions_N_per_m": 0.0, "outer_atoms_move_out_from_slab_middle_A": {"Ge": 0.24}}, "structure": {"cell": {"a": 8.704}, "sites": [["Ir", "12e", 0.3398, 0, 0], ["Ge", "12d", 0.25, 0, 0.5], ["Ge", "16f", 0.1673, 0.1673, 0.1673]], "relaxed_in": "r²SCAN", "starting_structure": "a calculated one from the Materials Project", "slab": {"atoms": 60, "thickness_A": 13.1, "surface_cell": {"a": 8.7, "b": 8.7, "gamma": 90.0}}}, "ground_state": {"method": "r²SCAN", "program": "dft", "energy_above_hull_meV_per_atom": 10, "magnetic_order": "none"}, "notes_on_the_results": {"notes": ["Another cut of this face gives 1.34 J/m².", "The remaining notes are on the crystal's structure and ground state.", "Spin–orbit coupling takes the ground state's density of states at the Fermi level from 0.07 to 0.13 per eV per atom."]}, "run_times": {"this_property": ["The learned potential PET-OMat, first guess at the structure, which DFT may not use (20 atoms): 8 s on 4 vCPUs (AMD EPYC).", "The learned potential PET-OMat, screening and relaxations of candidate slabs, 4 runs (at most 112 atoms): from 60 s (1 face) to 4.5 min (7 faces) on 16 vCPUs (AMD EPYC), summing to 8.1 min.", "r²SCAN relaxation in a fixed cell, 6 runs (cell with vacuum): from 43 s (40 atoms, 25 k-points, 8 steps) to 3.2 min (60 atoms, 15 k-points, 10 steps) on 16 vCPUs (AMD EPYC), summing to 11 min.", "r²SCAN single point, 9 runs: from 35 s (40 atoms, 64 k-points, cell with vacuum) to 2.7 min (20 atoms, 760 k-points) on 16 vCPUs, summing to 15 min.", "Together these used 8.9 vCPU-hours.", "These runs were for 6 cuts of its faces together."]}}